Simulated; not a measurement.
{"formula": "LiH", "space_group": "Fm-3m", "property": "the optical frequencies, with the atoms that move in each", "method": {"name": "lattice dynamics at Γ, starting from the crystal as relaxed in AM05", "program": "VASP 6.6.1", "run_in": "AM05", "as_run": ["VASP calculated the vibrations at Γ from displacements in AM05, for the relaxed crystal."], "in_general": "The harmonic frequencies at the zone centre of the primitive cell are calculated in the ground state's own method and magnetic order, for a metal or an insulator. They leave out the longitudinal shift, anharmonicity and the rest of the zone, so they can't show that a crystal is stable. Against 15 or more crystals' measurements, r²SCAN's and HSE06's highest frequency was typically 2 or 3% off, more if soft. Our DFT code gives the force constants, or VASP the forces on displaced atoms, from which our own scripts take them. The scripts impose the crystal's symmetry and the acoustic sum rule, and find the modes."}, "notes": ["VASP calculated the vibrations at Γ from displacements in AM05, for the relaxed crystal."], "values": {"lowest_optical_vibration_at_Γ_in_cm⁻¹": 611, "highest_vibration_at_Γ_without_the_longitudinal_shift_in_cm⁻¹": 611}, "structure": {"cell": {"a": 4.005}, "sites": [["Li", "4a", 0, 0, 0], ["H", "4b", 0.5, 0.5, 0.5]], "relaxed_in": "AM05", "starting_structure": "a measured one, of the deuterated compound, from the Crystallography Open Database"}, "notes_on_the_results": {"notes": ["Optical vibrations at Γ in cm⁻¹: 611 (×3). Its kinetic energy is 87% H and 13% Li. In a polar crystal these are the transverse frequencies.", "Each element's frequency in cm⁻¹, if one of its atoms moved in every primitive cell, all in step, with the other atoms held, as a root mean square over sites and directions: Li 217 and H 571. That leaves out the forces between an atom and its own copies, the nearest 2.8 Å away, so an atom that moved alone could be far faster. The root mean square of all the frequencies at Γ, with the three acoustic ones as zero, is 432 cm⁻¹."]}, "run_times": {"this_calculation": ["VASP, AM05 forces in one displaced cell for Γ phonons, 2 runs (2 atoms, 10×10×10 k-mesh): 7 to 18 s each on 16 vCPUs (AMD EPYC)."]}}